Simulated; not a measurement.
{"formula": "SrAgGe2", "space_group": "Pnma", "property": "electric field gradients and quadrupole couplings", "method": {"name": "r²SCAN", "program": "dft", "known_error": "In our tests on 74 crystals, 83 quadrupole couplings of various elements lay typically 10% from the measured ones, and within 25% four times in five, though small ones can be far off."}, "notes": ["The gradients are for atoms at rest. Vzz is the tensor's principal value of largest size. A coupling is the size of eQVzz/h, for the isotope's tabulated quadrupole moment Q (Stone, IAEA, INDC(NDS)-0833, 2021). A site's number counts its element's sites in the structure's order."], "caution": "Some of these results are doubtful; see the notes after them.", "values": {"sites": {"Sr": {"Vzz_1e21_V_per_m2": -1.38, "asymmetry": 0.7, "isotope": "87Sr", "quadrupole_coupling_size_MHz": 10.1, "highest_NQR_line_MHz": 1.62}, "Ag": {"Vzz_1e21_V_per_m2": 3.66, "asymmetry": 0.35}, "Ge1": {"Vzz_1e21_V_per_m2": 4.18, "asymmetry": 0.73, "Vzz_axis": "at 30° to its shortest bond (to Ge)", "isotope": "73Ge", "quadrupole_coupling_size_MHz": 19.8, "highest_NQR_line_MHz": 3.15}, "Ge2": {"Vzz_1e21_V_per_m2": 4.21, "asymmetry": 0.94, "Vzz_axis": "at 35° to its shortest bond (to Ge)", "isotope": "73Ge", "quadrupole_coupling_size_MHz": 19.9, "highest_NQR_line_MHz": 3.07}}}, "structure": {"cell": {"a": 7.185, "b": 4.485, "c": 11.454}, "sites": [["Sr", "4c", 0.1422, 0.25, 0.1388], ["Ag", "4c", 0.142, 0.25, 0.4336], ["Ge", "4c", 0.0335, 0.25, 0.6573], ["Ge", "4c", 0.1822, 0.25, 0.855]], "relaxed_in": "r²SCAN", "starting_structure": "a calculated one from the Alexandria database"}, "ground_state": {"method": "r²SCAN", "program": "dft", "energy_above_hull_meV_per_atom": 20, "magnetic_order": "none"}, "notes_on_the_results": {"notes": ["By Löwdin's projections, Ge1's p orbital along the axis of Vzz holds 0.87 electrons, and the two across it 1.09 each on average; Ge2's p orbital along the axis of Vzz holds 0.86 electrons, and the two across it 1.06 each on average. These counts move charge from anions to cations, so they compare only between sites with like neighbours, and to about 0.03 electron. In our tests such counts followed large changes of a gradient, but not always those of about 10%.", "At Sr and Ag, a coarser mesh of k-points may change the gradient by up to a quarter, or by 0.04 × 10²¹ V/m² where it is small.", "Where the asymmetry is near 1, Vzz's sign and axis say little."]}, "run_times": {"this_property": ["r²SCAN single point with electric field gradients, 2 runs (16 atoms): 15 s (240 k-points) and 25 s (480 k-points) on 16 vCPUs (AMD EPYC).", "r²SCAN single point (16 atoms, 240 k-points): 27 s on 16 vCPUs (AMD EPYC).", "Together these used 18 vCPU-minutes."]}}